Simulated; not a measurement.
{"formula": "MnPd0.5Ni0.5", "space_group": "P4/mmm", "property": "random alloy", "of": {"alloy": "MnPd1-xNix", "x": 0.5}, "method": {"name": "r²SCAN on a special quasirandom cell of 64 atoms, at 0 K and without the entropy of mixing", "program": "The DFT code, and icet 4.0 for the arrangement", "known_error": "We have no test on such alloys, and in our tests on eight alloys of two metals, the mixing energy missed the measured or fitted one by 17 meV per atom on average, and by 48 in Cu–Au."}, "notes": ["In our tests on metals, r²SCAN made strong magnets' moments 14% too large on average, and gave moments to many that have no magnetic order, which can also shift a mixing energy.", "The distances are means over each shared site's 12 nearest atoms.", "The formation energy is relative to antiferromagnetic δ-Mn (lower in r²SCAN than its usual form), ferromagnetic fcc Ni and fcc Pd (ferromagnetic in r²SCAN, unlike the real metal; the moments lower that metal by about 10 meV per Pd atom)."], "structure": {"cell": {"a": 2.73, "c": 3.584}, "sites": [["Mn", "1a", 0, 0, 0], [{"Pd": 0.5, "Ni": 0.5}, "1d", 0.5, 0.5, 0.5]], "relaxed_in": "r²SCAN", "starting_structure": "one between the relaxed MnPd and MnNi, both begun in the structure of MnPd, which is a calculated one from the Materials Project"}, "values": {"mixing_energy_meV_per_atom": 48.3, "interaction_parameter_eV_per_shared_site": 0.386, "formation_energy_eV_per_atom": -0.37, "net_spin_moment_μB_per_atom": 0.0, "mean_sizes_of_spin_moments_in_atomic_spheres_μB": {"Mn": 3.87}, "density_g_per_cm3": 8.55, "volume_Å3_per_atom": 13.36, "volume_above_vegards_law_percent": -1.8, "mean_nearest_neighbour_distances_Å": {"Mn–Pd": 2.66, "Mn–Ni": 2.61, "Pd–Pd": 2.77, "Pd–Ni": 2.73, "Ni–Ni": 2.69}}, "ground_state": {"method": "r²SCAN", "program": "dft", "energy_above_hull_meV_per_atom": 48}, "notes_on_the_results": {"notes": ["MnNi relaxes far from this structure, into space group Pm-3m, and the mixing energy and Vegard's law are taken from that form.", "The mixing energy takes the end members on their usual meshes, and would be 49.0 meV per atom with them on the cell's own k-points. In our tests on small cells of metals, the k-points left errors of up to 4 meV per atom in the mixing energy.", "The cell's spins were started in the antiferromagnetic order that was found for MnPd. Another cell, which was started in MnNi's order, gave a mixing energy of 82.8 meV per atom, at x = 0.5. No other start was tried, so a lower state may exist, and a real alloy's spins may be disordered. The mixing energy is taken from each end member's own lowest state, which for MnNi is ferromagnetic.", "MnPd has no spin on some or all of the sites of Ni, whose spins were started all parallel, which needn't be their own order.", "The structure is the supercell's average, in MnPd's symmetry, and the atoms lie up to 0.10 Å from its sites. A learned potential took the relaxation's first steps, and DFT finished it.", "Another structure of this formula, one built by analogy with a form of Mn₂PdPt, in space group Fm-3m, lies 51 meV per atom above the crystal."]}, "run_times": {"this_property": ["r²SCAN single point, 9 runs (spin-polarised): from 3 s (4 atoms, 144 k-points) to 11 s (4 atoms, 1,728 k-points, light settings) on 4 vCPUs (AMD EPYC), summing to 62 s.", "r²SCAN single point (8 atoms, 864 k-points, spin-polarised, light settings): 8 s on 16 vCPUs (AMD EPYC).", "r²SCAN relaxation, 6 runs (spin-polarised): from 9 s (4 atoms, 576 k-points, 7 steps) to 28 s (4 atoms, 588 k-points, 11 steps) on 4 vCPUs (AMD EPYC), summing to 96 s.", "r²SCAN relaxation, 3 runs (4 atoms, spin-polarised, 5 steps): from 8 s (15×15×15 k-mesh) to 22 s (3,528 k-points) on 16 vCPUs (AMD EPYC), summing to 45 s.", "r²SCAN single point (2 atoms, 2,916 k-points, spin-polarised, light settings): 5 s on 4 vCPUs (AMD EPYC).", "r²SCAN single point with band energies (4 atoms, 3,528 k-points, bands at 328 k-points, spin-polarised): 10 s on 16 vCPUs (AMD EPYC).", "The learned potential PET-OMat, first guess at the structure, which DFT may not use (4 atoms): 9 s on 4 vCPUs (AMD EPYC).", "r²SCAN single point, 24 runs (spin-polarised): from 3 s (4 atoms, 180 k-points) to 18 s (4 atoms, 2,000 k-points) on 4 vCPUs, summing to 3.8 min.", "r²SCAN single point, 5 runs (spin-polarised): from 13 s (16 atoms, 256 k-points, light settings) to 18 min (64 atoms, 5×5×5 k-mesh) on 16 vCPUs, summing to 28 min.", "r²SCAN relaxation, 5 runs (4 atoms, spin-polarised): from 8 s (300 k-points, 4 steps) to 16 s (784 k-points, 10 steps) on 4 vCPUs (AMD EPYC), summing to 57 s.", "r²SCAN relaxation, 6 runs (spin-polarised): from 12 s (8 atoms, 392 k-points, 7 steps) to 18 min (64 atoms, 4×4×4 k-mesh, 7 steps) on 16 vCPUs (AMD EPYC), summing to 26 min.", "r²SCAN single point with band energies, 3 runs (2 atoms, 8,788 k-points, spin-polarised): from 5 s to 8 s (both of those: bands at 4 k-points) on 4 vCPUs (AMD EPYC), summing to 21 s.", "The learned potential PET-OMat, relaxations of the shaken end members, with the choice of their supercell (64 atoms): 19 s on 4 vCPUs (AMD EPYC).", "icet and the learned potential PET-OMat, search for a special quasirandom structure, and its relaxation to start DFT from (64 atoms): 49 s on 4 vCPUs (AMD EPYC).", "r²SCAN relaxation, unconverged, 2 runs (64 atoms, 4×4×4 k-mesh, spin-polarised, 6 steps): 15 to 17 min each on 16 vCPUs (AMD EPYC).", "Together these used 24 vCPU-hours.", "Its runs, timed or not, include those on its pure end members."]}}